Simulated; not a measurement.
{"formula": "Rb2AuHCl6", "space_group": "I4/mmm", "property": "orbital make-up of the electronic states", "method": {"name": "r²SCAN+rVV10, with Löwdin's projections of the states", "program": "our DFT code", "known_error": "In our tests on 61 crystals, our DFT code and VASP agreed within 0.05 eV on a centre and 1 point on a share nine times in ten, but another choice of orbitals often changes a share by 10 to 60% of itself, and typically moves a centre by 0.1 eV, or by 0.3 for an early metal's d and 0.7 for a metal's p."}, "notes": ["Our DFT code projects the states on free atoms' orbitals, made orthogonal by Löwdin's method, and our own script averages over energy, so counts and shares are approximate.", "A shell's centre is the mean energy of the middle 80% of its filled states, over all its element's atoms, and its marks are the means around their 10% and 90% points. Its count includes its share of the bonds, so a formally empty shell has one too.", "Energies are from the valence-band top, and states are counted down to −12 eV, or −17 for Rb 4p and Cl 3p. A shell may have gaps between its marks, so its centre is a mean and needn't be a level. Weight in a distant band can pull a mark far out, and the centre too.", "The shares of the highest filled and the lowest empty state are means over any states that are degenerate with them. Those within 0.3 eV can differ, since a flatter band nearby can outweigh that state.", "The rest of the states lies in shells that aren't named, such as most elements' outer s, or in no orbital, as between the atoms. Most metals' empty p shells aren't projected on, so their neighbours' counts and shares take in part of that weight.", "These states are calculated without spin–orbit coupling, which would split Au 5d and Rb 4p.", "The remaining notes are on the crystal's structure and ground state.", "In our tests on compounds of Rh, Ir, Pd, Pt or Au with oxygen or a halogen, the gap in r²SCAN+rVV10 was typically 30 to 50% narrower than HSE06's, which may itself be too wide."], "structure": {"cell": {"a": 7.421, "c": 9.385}, "sites": [["Rb", "4d", 0, 0.5, 0.25], ["Au", "2a", 0, 0, 0], ["H", "2b", 0, 0, 0.5], ["Cl", "4e", 0, 0, 0.3334], ["Cl", "8h", 0.2192, 0.2192, 0]], "relaxed_in": "r²SCAN+rVV10", "starting_structure": "a calculated one from the Alexandria database"}, "values": {"filled_shells": {"Rb 4p": {"electrons_per_atom": 6.0, "centre_eV": -9.02, "lower_mark_eV": -9.1, "upper_mark_eV": -9.0}, "Au 5d": {"electrons_per_atom": 9.0, "centre_eV": -3.75, "lower_mark_eV": -5.6, "upper_mark_eV": -1.0}, "H 1s": {"electrons_per_atom": 0.5, "centre_eV": -4.84, "lower_mark_eV": -5.3, "upper_mark_eV": -3.1}, "Cl 3p": {"electrons_per_atom": 5.5, "centre_eV": -1.74, "lower_mark_eV": -4.6, "upper_mark_eV": -0.4}}, "shares_within_0.3_eV_of_the_valence_band_top_percent": {"Cl 3p": 90, "Au 5d": 9, "the rest": 1}, "shares_within_0.3_eV_of_the_conduction_band_bottom_percent": {"Cl 3p": 65, "Au 5d": 31, "the rest": 4}, "shares_of_the_highest_filled_state_percent": {"Cl 3p": 82, "Au 5d": 15, "the rest": 2}, "shares_of_the_lowest_empty_state_percent": {"Cl 3p": 62, "Au 5d": 33, "the rest": 4}}, "ground_state": {"method": "r²SCAN+rVV10", "program": "our DFT code", "energy_above_hull_meV_per_atom": 6, "magnetic_order": "none"}, "notes_on_the_results": {"notes": ["The highest energy at which Rb 4p holds most of the states is −8.98 eV, and the next band begins 3.15 eV above that."]}, "run_times": {"this_property": ["Our DFT code, r²SCAN+rVV10 single point with density of states (10 atoms, 5×5×5 k-mesh, 11×11×11 k-mesh for the density of states): 9 s on 16 vCPUs (AMD EPYC)."]}}